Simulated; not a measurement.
{"formula": "Mg2Pd2Au7", "space_group": "Immm", "property": "relaxed structure and formation energy", "method": {"name": "r²SCAN", "program": "dft", "known_error": "On alloys and other crystals with few anions or none in our tests, it missed measured formation enthalpies by 0.05 eV per atom and volumes by 1.5% on average. Its competing phases and elements may have used any of our builds. Put on one zero, their energies agreed within 0.13 meV per atom in nine of ten, but about one magnetic run in fifty ended in another state."}, "notes": ["A learned potential took the relaxation's first steps, and DFT finished it. No distortion of lower symmetry was looked for, except any that an order of spins or orbitals brings, so the crystal may be unstable against one.", "The values with spin–orbit coupling rest on a further run, with no atom moved. All the others leave it out.", "The hull is built from a list of measured and predicted phases of these elements, in the same method. Most of those were relaxed by a learned potential and then loosely by DFT, which in a few left the potential's cell as it was.", "In our tests the cohesive energies of 22 transition metals missed by 0.4 eV per atom on average, and a compound carries its elements' errors in proportion.", "The states at the Fermi level are averaged over about 0.1 eV.", "A label such as Au1 counts that element's sites, in the structure's order.", "The formation energy is relative to hcp Mg, fcc Pd (ferromagnetic in r²SCAN, unlike the real metal; the moments lower that metal by about 10 meV per Pd atom) and fcc Au.", "Our list of phases has no other structure of this formula, so none was compared."], "values": {"formation_energy_eV_per_atom": -0.313, "energy_above_hull_meV_per_atom": 76, "cohesive_energy_eV_per_atom": 3.55, "band_gap_eV": 0.0, "states_at_fermi_level_per_eV_per_atom": 0.25, "unenhanced_sommerfeld_coefficient_mJ_per_K2_per_mol_of_atoms": 0.58, "density_g_per_cm3": 14.0, "volume_Å3_per_atom": 17.69, "magnetic_order": "none", "formation_energy_with_spin_orbit_eV_per_atom": -0.315, "band_gap_with_spin_orbit_eV": 0.0, "states_at_fermi_level_with_spin_orbit_per_eV_per_atom": 0.25, "dimensions_of_bonding": 3, "is_polar": false, "nearest_neighbours_Å": {"Pd–Au": 2.78, "Mg–Au": 2.81}, "neighbours": {"Mg": "10 Au at 2.81 to 2.91 Å and 2 Pd at 2.81 Å [cuboctahedron]", "Pd": "8 Au (6 at 2.78 and 2 at 2.81 Å) and 2 Mg at 2.81 Å", "Au1": "4 Pd at 2.81 Å, 4 Mg at 2.84 Å and 4 Au at 2.84 Å [cuboctahedron]", "Au2": "2 Pd at 2.78 Å, 7 Au (4 at 2.88, 2 at 3.05 and 1 at 3.43 Å) and 2 Mg at 2.91 Å", "Au3": "2 Pd at 2.78 Å, 3 Mg (1 at 2.81 and 2 at 2.90 Å) and 6 Au (3 at 2.84, 2 at 2.88 and 1 at 3.05 Å)"}, "shortest_distances_of_other_pairs_Å": {"Pd–Pd": 3.93}, "lowest_mixture_of_other_formulas": [{"formula": "MgPdAu2", "space_group": "P4/mmm", "share_of_atoms": 0.727, "formation_energy_eV_per_atom": -0.536, "structure_is_from": "Alexandria"}, {"formula": "Au", "share_of_atoms": 0.273}], "energy_above_that_mixture_meV_per_atom": 76}, "structure": {"cell": {"a": 4.012, "b": 8.306, "c": 11.677}, "sites": [["Mg", "4i", 0, 0, 0.1722], ["Pd", "4g", 0, 0.2366, 0], ["Au", "2b", 0, 0.5, 0.5], ["Au", "4j", 0.5, 0, 0.3532], ["Au", "8l", 0, 0.2475, 0.3358]], "relaxed_in": "r²SCAN", "before_relaxation": {"source": "a calculated one from the Alexandria database", "space_group": "Immm", "cell": {"a": 4.069, "b": 8.411, "c": 11.722}, "sites": [["Mg", "4i", 0, 0, 0.1727], ["Pd", "4g", 0, 0.2337, 0], ["Au", "2b", 0, 0.5, 0.5], ["Au", "4j", 0.5, 0, 0.3556], ["Au", "8l", 0, 0.2474, 0.3356]]}}, "notes_on_the_results": {"notes": ["No lower state came from starting with parallel or opposed spins."]}, "run_times": {"relaxation_and_ground_state": ["The learned potential PET-MAD, first guess at the structure, which DFT may not use (11 atoms): 18 s on 4 vCPUs (AMD EPYC).", "r²SCAN single point, 10 runs (11 atoms): from 17 s (189 k-points, light settings) to 49 s (432 k-points) on 4 vCPUs (Intel Xeon), summing to 4.7 min.", "r²SCAN single point, 4 runs (22 atoms, spin-polarised, light settings): from 18 s (108 k-points) to 65 s (144 k-points) on 16 vCPUs (Intel Xeon), summing to 3.3 min.", "r²SCAN relaxation (11 atoms, 288 k-points, 5 steps): 9 s on 16 vCPUs (AMD EPYC).", "r²SCAN single point with band energies (11 atoms, 288 k-points, bands at 193 k-points): 25 s on 16 vCPUs (Intel Xeon).", "r²SCAN single point with density of states (11 atoms, 128 k-points, 1,024-point k-mesh for the density of states): 9 s on 16 vCPUs (AMD EPYC).", "r²SCAN+SOC single point with density of states (11 atoms, 128 k-points, 1,024-point k-mesh for the density of states): 69 s on 16 vCPUs (Intel Xeon).", "Together these used 1.7 vCPU-hours."]}}